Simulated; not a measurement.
{"material": "KTa₀.₅Nb₀.₅O₃/BaTiO₃ on La₀.₅Bi₀.₅ScO₃(001)", "family": "junctions of perovskite oxides", "design": {"substrate": "La0.5Bi0.5ScO3", "face": "001", "first": "KTa0.5Nb0.5O3", "second": "BaTiO3"}, "junction": "KTa₀.₅Nb₀.₅O₃/BaTiO₃ on La₀.₅Bi₀.₅ScO₃(001)", "structure": "perovskite", "substrate": "La₀.₅Bi₀.₅ScO₃", "face": "(001)", "method": {"program": "dft", "version": "0.2.0 for most permittivities and relaxations of superlattices", "settings": "PAW at 520 eV. Each layer is relaxed in r²SCAN as a strained bulk crystal. Its band edges are those of a dielectric-dependent hybrid, which is PBE0 with its share of exact exchange set once to the inverse of the layer's electronic permittivity in r²SCAN. r²SCAN adds the shifts from a finer k-mesh and from spin–orbit coupling. The potentials at the atoms of an r²SCAN superlattice line up the two layers, whose middles are held while the interfaces relax, and the barriers are the mean of its two interfaces'."}, "check_against_measurements": {"summary": "The barrier for holes was compared with five measured junctions (Schafranek et al., 2011; Treske et al., 2015; Baniecki et al., 2017; Kim et al., 2019; Hoffmann et al., 2026), which are too few for a verdict. Two of the five are photoemission values that their authors think 0.3 and 0.4 eV too small, and two more junctions were left out since laboratories disagree. Its mean error was 0.58 eV in a value, more than the measured values' mean size of 0.34 eV, and 0.43 eV in a change between two junctions, which beats predicting no change (0.73 eV) only through one of the five. Two barriers calculated as 1.1 eV were measured as 0.16 and 0.30 eV, and one calculated as −0.54 eV as 0.15 eV. HSE06, which hadn't been chosen beforehand, did better on the same five, with 0.37 eV in a value and 0.16 eV in a change. The barrier for electrons did worse than predicting no change, with a mean error of 1.2 eV on six junctions, whose values were derived from valence offsets and gaps, or from tunnelling fits that their authors call underestimates (Kim et al., 2017 and 2019; Cho et al., 2021). Alloys and the gaps are unchecked.", "properties": {"barrier for holes": {"bar": "missed, with too few cases, an error in a change of 0.43 eV, against a bar of 0.35 and 0.73 for predicting no change, and an error in a value of 0.58 eV, against a bar of 0.17", "least_change_taken_as_resolved": "0.75 eV"}}, "failed": {"barrier for electrons": "an error in a change of 0.83 eV, against a bar of 0.13 and 0.27 for predicting no change"}}, "warnings": "An alloy is one small ordered cell, the interfaces are undoped, and the atoms don't vibrate. Whether a layer could be grown, or would relax its strain, separate or take another structure, is untested. Each bulk layer keeps a centre of inversion, so a ferroelectric is calculated unpolarised. The superlattice's free planes can polarise. In five junctions with a titanate, barring their moves in the plane changed the r²SCAN line-up by up to 0.05 eV. Relaxed in the DFT code's r²SCAN, eleven alloys' lattice constants lay from 0.1% below to 0.8% above the interpolated ones, so an alloy's strains can be out by that much. Two B cations in equal amounts are in rock-salt order, whose gap may be far from a random alloy's. The layers share an AO plane at one interface and a BO₂ plane at the other, and the barriers are the mean of the two. Those planes leave no charge even where the cations' valences differ, so any electron gas is left out.", "definitions": "The barrier for electrons is the second layer's conduction edge less the first's, and that for holes is the first's valence edge less the second's. Of the four methods, the last is the result, and the only one that the check against measurements speaks of. The substrate only sets the lattice in the plane. Strain is positive under tension, against a lattice that in an alloy is interpolated linearly between calculated ones.", "barriers_from_the_first_layer_into_the_second_eV": {"r²SCAN": {"electrons": 0.016, "holes": -0.079}, "HSE06": {"electrons": 0.14, "holes": -0.061}, "dielectric-dependent hybrid": {"electrons": 0.036, "holes": -0.182}, "that hybrid with spin–orbit coupling": {"electrons": 0.107, "holes": -0.188}}, "calculated_alignment": "staggered (type II)", "layers": [{"material": "KTa₀.₅Nb₀.₅O₃", "is_an_ordered_model_of_an_alloy": true, "strains_along_the_cell_vectors_in_the_plane_percent": [1.2, 1.2], "principal_strains_in_the_plane_percent": [1.2, 1.2], "strain_along_the_growth_percent": -0.43, "mean_bonds_A": {"Ta–O": 2.008, "Nb–O": 2.012}, "mean_B_O_B_angles_degrees": {"in the plane": 180.0, "across the plane": 180.0}, "electronic_permittivity_r2scan": 5.36, "share_of_exact_exchange": 0.187, "orbitals_of_the_edges_r2scan": {"valence": {"O 2p": 1.0}, "conduction": {"O 2p": 0.005, "Ta 5d": 0.419, "Nb 4d": 0.576}}, "gap_eV": {"r²SCAN": 2.158, "HSE06": 3.067, "dielectric-dependent hybrid": 3.274, "that hybrid with spin–orbit coupling": 3.199}, "structure_before_relaxing_A": {"symbols": ["O", "O", "O", "O", "O", "O", "O", "O", "O", "O", "O", "O", "Ta", "Nb", "Nb", "Ta", "K", "K", "K", "K"], "cell": [[5.715, 0.0, 0.0], [0.0, 5.715, 0.0], [0.0, 0.0, 7.928851]], "positions": [[1.285875, 1.571625, -0.198223], [4.143375, 1.285875, 0.198223], [1.571625, 4.429125, -0.198223], [4.429125, 4.143375, 0.198223], [0.285748, 0.0, 1.982213], [2.571752, 2.8575, 1.982213], [1.285875, 1.571625, 4.162648], [4.143375, 1.285875, 3.766202], [1.571625, 4.429125, 4.162648], [4.429125, 4.143375, 3.766202], [-0.285748, 0.0, 5.946638], [3.143248, 2.8575, 5.946638], [0.0, 0.0, 0.0], [2.8575, 2.8575, 0.0], [0.0, 0.0, 3.964425], [2.8575, 2.8575, 3.964425], [2.8575, 0.0, 1.982213], [0.0, 2.8575, 1.982213], [2.8575, 0.0, 5.946638], [0.0, 2.8575, 5.946638]]}, "structure_after_relaxing_A": {"symbols": ["O", "O", "O", "O", "O", "O", "O", "O", "O", "O", "O", "O", "Ta", "Nb", "Nb", "Ta", "K", "K", "K", "K"], "cell": [[5.715, 0.0, 0.0], [0.0, 5.715, 0.0], [-0.00014, 0.0, 7.951939]], "positions": [[1.426087, 1.426206, 7.95186], [4.288801, 1.426244, 8.8e-05], [1.42606, 4.288756, 7.95185], [4.288773, 4.288794, 7.8e-05], [7.7e-05, 4e-06, 1.988837], [2.857353, 2.857504, 1.987133], [1.431231, 1.431256, 3.976057], [4.283657, 1.431294, 3.975891], [1.431203, 4.283706, 3.976048], [4.28363, 4.283744, 3.975881], [5.714783, -4e-06, 5.963102], [2.857507, 2.857496, 5.964806], [0.0, 0.0, 0.0], [2.8575, 2.8575, 0.0], [-7e-05, 0.0, 3.975969], [2.85743, 2.8575, 3.975969], [2.857511, -9.2e-05, 1.987977], [-8.1e-05, 2.857408, 1.987993], [2.857349, 9.2e-05, 5.963962], [-5.9e-05, 2.857592, 5.963946]]}}, {"material": "BaTiO₃", "is_an_ordered_model_of_an_alloy": false, "strains_along_the_cell_vectors_in_the_plane_percent": [1.17, 1.17], "principal_strains_in_the_plane_percent": [1.17, 1.17], "strain_along_the_growth_percent": -0.82, "mean_bonds_A": {"Ti–O": 2.007}, "mean_B_O_B_angles_degrees": {"in the plane": 180.0, "across the plane": 180.0}, "electronic_permittivity_r2scan": 6.07, "share_of_exact_exchange": 0.165, "orbitals_of_the_edges_r2scan": {"valence": {"O 2p": 0.999}, "conduction": {"Ti 3d": 1.0}}, "gap_eV": {"r²SCAN": 2.095, "HSE06": 3.146, "dielectric-dependent hybrid": 3.128, "that hybrid with spin–orbit coupling": 3.119}, "structure_before_relaxing_A": {"symbols": ["O", "O", "O", "O", "O", "O", "O", "O", "O", "O", "O", "O", "Ti", "Ti", "Ti", "Ti", "Ba", "Ba", "Ba", "Ba"], "cell": [[5.715, 0.0, 0.0], [0.0, 5.715, 0.0], [0.0, 0.0, 7.932522]], "positions": [[1.285875, 1.571625, -0.198335], [4.143375, 1.285875, 0.198335], [1.571625, 4.429125, -0.198335], [4.429125, 4.143375, 0.198335], [0.285718, 0.0, 1.98313], [2.571782, 2.8575, 1.98313], [1.285875, 1.571625, 4.164596], [4.143375, 1.285875, 3.767926], [1.571625, 4.429125, 4.164596], [4.429125, 4.143375, 3.767926], [-0.285718, 0.0, 5.949391], [3.143218, 2.8575, 5.949391], [0.0, 0.0, 0.0], [2.8575, 2.8575, 0.0], [0.0, 0.0, 3.966261], [2.8575, 2.8575, 3.966261], [2.8575, 0.0, 1.98313], [0.0, 2.8575, 1.98313], [2.8575, 0.0, 5.949391], [0.0, 2.8575, 5.949391]]}, "structure_after_relaxing_A": {"symbols": ["O", "O", "O", "O", "O", "O", "O", "O", "O", "O", "O", "O", "Ti", "Ti", "Ti", "Ti", "Ba", "Ba", "Ba", "Ba"], "cell": [[5.715, 0.0, 0.0], [0.0, 5.715, 0.0], [0.0, 0.0, 7.92261]], "positions": [[1.428713, 1.42877, 7.922513], [4.286213, 1.42873, 9.7e-05], [1.428787, 4.28627, 7.922513], [4.286287, 4.28623, 9.7e-05], [0.000149, -1.4e-05, 1.980653], [2.857351, 2.857486, 1.980653], [1.428713, 1.42877, 3.961403], [4.286213, 1.42873, 3.961208], [1.428787, 4.28627, 3.961403], [4.286287, 4.28623, 3.961208], [5.714851, 1.4e-05, 5.941958], [2.857649, 2.857514, 5.941958], [-0.0, 0.0, 0.0], [2.8575, 2.8575, 0.0], [-0.0, 0.0, 3.961305], [2.8575, 2.8575, 3.961305], [2.857497, -9e-06, 1.980653], [3e-06, 2.857491, 1.980653], [2.857503, 9e-06, 5.941958], [-3e-06, 2.857509, 5.941958]]}}], "superlattice": {"thicknesses_A": {"BaTiO₃": 21.8, "KTa₀.₅Nb₀.₅O₃": 25.8}, "atoms_held": [1, 3, 6, 8, 11, 14, 17, 20, 23, 26, 29, 31, 34, 36, 39, 42, 45, 48, 51, 53, 56, 59, 63, 66, 70, 73, 76, 79, 82, 85, 89, 92, 95, 98, 102, 105, 108, 111, 115, 118], "structure_before_relaxing_A": {"symbols": ["O", "O", "O", "O", "O", "O", "O", "O", "O", "O", "O", "O", "O", "O", "O", "O", "O", "O", "O", "O", "O", "O", "O", "O", "O", "O", "O", "O", "O", "O", "O", "O", "O", "Ti", "Ti", "Ti", "Ti", "Ti", "Ti", "Ti", "Ti", "Ti", "Ti", "Ti", "Ba", "Ba", "Ba", "Ba", "Ba", "Ba", "Ba", "Ba", "Ba", "Ba", "Ba", "O", "O", "O", "O", "O", "O", "O", "O", "O", "O", "O", "O", "O", "O", "O", "O", "O", "O", "O", "O", "O", "O", "O", "O", "O", "O", "O", "O", "O", "O", "O", "O", "O", "O", "O", "O", "O", "O", "O", "Ta", "Ta", "Ta", "Nb", "Nb", "Nb", "Nb", "Nb", "Nb", "Nb", "Ta", "Ta", "Ta", "K", "K", "K", "K", "K", "K", "K", "K", "K", "K", "K", "K", "K"], "cell": [[5.715, 0.0, 0.0], [0.0, 5.715, 0.0], [-0.000455, 0.0, 47.630979]], "positions": [[1.428258, 1.42877, 47.630882], [1.428713, 1.42877, 7.922513], [1.428713, 1.42877, 15.845123], [4.286213, 1.42873, 7.922707], [4.286213, 1.42873, 15.845317], [1.428332, 4.28627, 47.630882], [1.428787, 4.28627, 7.922513], [1.428787, 4.28627, 15.845123], [4.286287, 4.28623, 7.922707], [4.286287, 4.28623, 15.845317], [0.000149, 5.714986, 1.980653], [0.000149, 5.714986, 9.903263], [0.000149, 5.714986, 17.825873], [2.857351, 2.857486, 1.980653], [2.857351, 2.857486, 9.903263], [2.857351, 2.857486, 17.825873], [1.428713, 1.42877, 3.961403], [1.428713, 1.42877, 11.884013], [1.428713, 1.42877, 19.806623], [4.286213, 1.42873, 3.961208], [4.286213, 1.42873, 11.883818], [4.286213, 1.42873, 19.806428], [1.428787, 4.28627, 3.961403], [1.428787, 4.28627, 11.884013], [1.428787, 4.28627, 19.806623], [4.286287, 4.28623, 3.961208], [4.286287, 4.28623, 11.883818], [4.286287, 4.28623, 19.806428], [5.714851, 1.4e-05, 5.941958], [5.714851, 1.4e-05, 13.864568], [2.857649, 2.857514, 5.941958], [2.857649, 2.857514, 13.864568], [2.857649, 2.857514, 21.787178], [-0.0, -0.0, -0.0], [-0.0, -0.0, 7.92261], [-0.0, -0.0, 15.84522], [2.8575, 2.8575, 7.92261], [2.8575, 2.8575, 15.84522], [-0.0, -0.0, 3.961305], [-0.0, -0.0, 11.883915], [-0.0, -0.0, 19.806525], [2.8575, 2.8575, 3.961305], [2.8575, 2.8575, 11.883915], [2.8575, 2.8575, 19.806525], [2.857497, 5.714991, 1.980653], [2.857497, 5.714991, 9.903263], [2.857497, 5.714991, 17.825873], [3e-06, 2.857491, 1.980653], [3e-06, 2.857491, 9.903263], [3e-06, 2.857491, 17.825873], [2.857503, 9e-06, 5.941958], [2.857503, 9e-06, 13.864568], [-3e-06, 2.857509, 5.941958], [-3e-06, 2.857509, 13.864568], [-3e-06, 2.857509, 21.787178], [1.426192, 1.426206, 23.775083], [1.426052, 1.426206, 31.727022], [1.425912, 1.426206, 39.678961], [4.288766, 1.426244, 23.77525], [4.288626, 1.426244, 31.727189], [4.288486, 1.426244, 39.679128], [4.288801, 1.426244, 8.8e-05], [1.426165, 4.288756, 23.775073], [1.426025, 4.288756, 31.727012], [1.425885, 4.288756, 39.678951], [4.288738, 4.288794, 23.77524], [4.288598, 4.288794, 31.727179], [4.288458, 4.288794, 39.679118], [4.288773, 4.288794, 7.8e-05], [4.2e-05, 4e-06, 25.763999], [-9.8e-05, 4e-06, 33.715938], [-0.000238, 4e-06, 41.667877], [2.857318, 2.857504, 25.762295], [2.857178, 2.857504, 33.714234], [2.857038, 2.857504, 41.666173], [1.431196, 1.431256, 27.751219], [1.431056, 1.431256, 35.703158], [1.430916, 1.431256, 43.655097], [4.283622, 1.431294, 27.751053], [4.283482, 1.431294, 35.702992], [4.283342, 1.431294, 43.654931], [1.431168, 4.283706, 27.75121], [1.431028, 4.283706, 35.703149], [1.430888, 4.283706, 43.655088], [4.283595, 4.283744, 27.751043], [4.283455, 4.283744, 35.702982], [4.283315, 4.283744, 43.654921], [-0.000112, 5.714996, 21.786325], [-0.000252, 5.714996, 29.738264], [5.714608, 5.714996, 37.690203], [5.714468, 5.714996, 45.642142], [2.857472, 2.857496, 29.739968], [2.857332, 2.857496, 37.691907], [2.857192, 2.857496, 45.643846], [-3.5e-05, -0.0, 23.775162], [-0.000175, -0.0, 31.727101], [-0.000315, -0.0, 39.67904], [2.857465, 2.8575, 23.775162], [2.857325, 2.8575, 31.727101], [2.857185, 2.8575, 39.67904], [2.8575, 2.8575, 0.0], [-0.000105, -0.0, 27.751131], [-0.000245, -0.0, 35.70307], [-0.000385, -0.0, 43.655009], [2.857395, 2.8575, 27.751131], [2.857255, 2.8575, 35.70307], [2.857115, 2.8575, 43.655009], [2.857476, 5.714908, 25.763139], [2.857336, 5.714908, 33.715078], [2.857196, 5.714908, 41.667017], [-0.000116, 2.857408, 25.763155], [-0.000256, 2.857408, 33.715094], [-0.000396, 2.857408, 41.667033], [2.857454, 9.2e-05, 21.787185], [2.857314, 9.2e-05, 29.739124], [2.857174, 9.2e-05, 37.691063], [2.857034, 9.2e-05, 45.643002], [-9.4e-05, 2.857592, 29.739108], [-0.000234, 2.857592, 37.691047], [-0.000374, 2.857592, 45.642986]]}, "structure_after_relaxing_A": {"symbols": ["O", "O", "O", "O", "O", "O", "O", "O", "O", "O", "O", "O", "O", "O", "O", "O", "O", "O", "O", "O", "O", "O", "O", "O", "O", "O", "O", "O", "O", "O", "O", "O", "O", "Ti", "Ti", "Ti", "Ti", "Ti", "Ti", "Ti", "Ti", "Ti", "Ti", "Ti", "Ba", "Ba", "Ba", "Ba", "Ba", "Ba", "Ba", "Ba", "Ba", "Ba", "Ba", "O", "O", "O", "O", "O", "O", "O", "O", "O", "O", "O", "O", "O", "O", "O", "O", "O", "O", "O", "O", "O", "O", "O", "O", "O", "O", "O", "O", "O", "O", "O", "O", "O", "O", "O", "O", "O", "O", "O", "Ta", "Ta", "Ta", "Nb", "Nb", "Nb", "Nb", "Nb", "Nb", "Nb", "Ta", "Ta", "Ta", "K", "K", "K", "K", "K", "K", "K", "K", "K", "K", "K", "K", "K"], "cell": [[5.715, 0.0, 0.0], [0.0, 5.715, 0.0], [-0.000455, 0.0, 47.630979]], "positions": [[1.47996, 1.446855, 47.645558], [1.428713, 1.42877, 7.922513], [1.500121, 1.459681, 15.851652], [4.286213, 1.42873, 7.922707], [4.354918, 1.398357, 15.850848], [1.480034, 4.268185, 47.645558], [1.428787, 4.28627, 7.922513], [1.500195, 4.255359, 15.851652], [4.286287, 4.28623, 7.922707], [4.354992, 4.316603, 15.850848], [-0.009832, 5.714986, 1.987694], [0.000149, 5.714986, 9.903263], [0.001324, 5.714986, 17.83431], [2.863826, 2.857486, 1.978752], [2.857351, 2.857486, 9.903263], [2.859234, 2.857486, 17.837564], [1.366565, 1.399016, 3.962248], [1.428713, 1.42877, 11.884013], [1.353652, 1.400103, 19.808254], [4.2186, 1.463864, 3.968038], [4.286213, 1.42873, 11.883818], [4.233196, 1.480742, 19.811833], [1.366639, 4.316024, 3.962248], [1.428787, 4.28627, 11.884013], [1.353726, 4.314937, 19.808254], [4.218674, 4.251096, 3.968038], [4.286287, 4.28623, 11.883818], [4.23327, 4.234218, 19.811833], [5.695078, 1.4e-05, 5.95581], [5.714851, 1.4e-05, 13.864568], [2.836253, 2.857514, 5.948463], [2.857649, 2.857514, 13.864568], [2.829479, 2.857514, 21.842619], [-0.154885, 0.0, -0.063039], [0.0, 0.0, 7.92261], [-0.126887, -0.0, 15.854924], [2.8575, 2.8575, 7.92261], [2.731868, 2.8575, 15.846587], [0.131606, 0.0, 3.940602], [0.0, 0.0, 11.883915], [0.15444, 0.0, 19.809221], [2.987861, 2.8575, 3.985438], [2.8575, 2.8575, 11.883915], [3.012814, 2.8575, 19.790114], [2.857774, 5.714991, 1.986927], [2.857497, 5.714991, 9.903263], [2.870486, 5.714991, 17.861985], [-0.003056, 2.857491, 1.985321], [3e-06, 2.857491, 9.903263], [0.009118, 2.857491, 17.826095], [2.880099, 9e-06, 5.961081], [2.857503, 9e-06, 13.864568], [0.025232, 2.857509, 5.960932], [-3e-06, 2.857509, 13.864568], [0.057115, 2.857509, 21.72686], [1.387994, 1.427079, 23.787604], [1.426052, 1.426206, 31.727022], [1.461302, 1.437319, 39.672607], [4.274265, 1.446198, 23.791462], [4.288626, 1.426244, 31.727189], [4.319384, 1.419641, 39.680896], [4.337866, 1.404564, 0.016094], [1.387967, 4.287883, 23.787594], [1.426025, 4.288756, 31.727012], [1.461275, 4.277643, 39.672597], [4.274237, 4.26884, 23.791452], [4.288598, 4.288794, 31.727179], [4.319356, 4.295397, 39.680886], [4.337838, 4.310474, 0.016084], [-0.030132, 4e-06, 25.777817], [-9.8e-05, 4e-06, 33.715938], [0.017335, 4e-06, 41.661846], [2.817884, 2.857504, 25.781223], [2.857178, 2.857504, 33.714234], [2.848201, 2.857504, 41.66106], [1.403802, 1.415706, 27.762591], [1.431056, 1.431256, 35.703158], [1.406655, 1.423991, 43.656786], [4.257718, 1.444381, 27.761081], [4.283482, 1.431294, 35.702992], [4.257005, 1.440694, 43.642303], [1.403774, 4.299256, 27.762582], [1.431028, 4.283706, 35.703149], [1.406627, 4.290971, 43.656777], [4.257691, 4.270657, 27.761071], [4.283455, 4.283744, 35.702982], [4.256978, 4.274344, 43.642293], [-0.038126, 5.714996, 21.829368], [-0.016058, 5.714996, 29.743764], [5.714608, 5.714996, 37.690203], [5.712287, 5.714996, 45.638769], [2.833997, 2.857496, 29.744959], [2.857332, 2.857496, 37.691907], [2.866067, 2.857496, 45.624396], [0.105584, 0.0, 23.788076], [-0.000175, 0.0, 31.727101], [-0.119572, -0.0, 39.692185], [2.970064, 2.8575, 23.78214], [2.857325, 2.8575, 31.727101], [2.732723, 2.8575, 39.662526], [2.747873, 2.8575, -0.068832], [0.138034, -0.0, 27.761459], [-0.000245, 0.0, 35.70307], [0.1305, -0.0, 43.68115], [2.98954, 2.8575, 27.757546], [2.857255, 2.8575, 35.70307], [2.980819, 2.8575, 43.61584], [2.918075, 5.714908, 25.783267], [2.857336, 5.714908, 33.715078], [2.862101, 5.714908, 41.662056], [0.059716, 2.857408, 25.80033], [-0.000256, 2.857408, 33.715094], [0.001258, 2.857408, 41.661499], [2.911948, 9.2e-05, 21.739102], [2.893041, 9.2e-05, 29.756449], [2.857174, 9.2e-05, 37.691063], [2.867854, 9.2e-05, 45.633354], [0.02994, 2.857592, 29.757971], [-0.000234, 2.857592, 37.691047], [-0.001968, 2.857592, 45.636281]]}}, "run_times": ["r²SCAN relaxation of a strained layer in the DFT code, 4 runs (20 atoms): 31 to 61 s each on 16 vCPUs (Intel Xeon).", "r²SCAN bands and permittivity of a strained layer in the DFT code, 2 runs (20 atoms): 96 to 107 s each on 16 vCPUs (Intel Xeon).", "r²SCAN, HSE06, dielectric-dependent hybrid and spin–orbit levels of a strained layer in the DFT code, 2 runs (20 atoms): 127 to 183 s each on 16 vCPUs (Intel Xeon).", "r²SCAN relaxation of the superlattice (120 atoms): 363 s on 16 vCPUs (Intel Xeon)."]}